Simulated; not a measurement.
{"formula": "ScInS2", "space_group": "R-3m", "property": "Seebeck coefficient against doping and temperature", "of": {"carriers": "electrons"}, "method": {"name": "Boltzmann equation at a constant relaxation time, on HSE06's bands with spin–orbit coupling, as our own script fitted them to its levels and r²SCAN's", "program": "The DFT code and BoltzTraP2 26.3.1", "known_error": "In our tests on 16 doped crystals with gaps under 1 eV in r²SCAN, it missed 66 measured coefficients by 20 μV/K in the median, and nine in ten by under 70."}, "notes": ["BoltzTraP2 interpolated the bands from 295 k-points that symmetry leaves distinct, and misses further points near the edges by about 1 meV.", "Each mass is that of one parabolic band with as many electrons and the same conductivity or Seebeck coefficient. Those are of the electrons alone, and count the undoped crystal's own among them.", "The values without an axis are for grains of all orientations side by side.", "While one sign of carrier conducts, the coefficient depends on how the relaxation time changes with energy, and not on its length. The second set of values has scattering in proportion to the density of states, which in doped crystals missed measurements by more, nearly always falling short, and sometimes had the wrong sign.", "The highest power factor is sought among the dopings of 10¹⁷ to 10²¹ per cm³ that give the coefficient the carriers' own sign, and leave the Fermi level within 0.5 eV of the gap.", "Doping only moves the Fermi level in the static crystal's bands, which is crude at 10²¹ per cm³. Phonon drag and polarons are left out, and whether the crystal can be so doped or so heated isn't calculated."], "caution": "Some of these results are doubtful; see the notes after them.", "values": {"net_doping_per_cm3": [1e+18, 1e+19, 1e+20, 1e+21], "seebeck_coefficient_microvolt_per_K": {"300 K": [-546, -349, -164, -47], "600 K": [-635, -439, -246, -89], "900 K": [-350, -486, -297, -124]}, "seebeck_coefficient_with_scattering_by_density_of_states_microvolt_per_K": {"300 K": [-499, -303, -127, -27], "600 K": [-581, -391, -201, -53], "900 K": [233, -402, -246, -77]}, "seebeck_coefficient_by_axis_microvolt_per_K": {"a": {"300 K": [-550, -353, -168, -51], "600 K": [-643, -446, -253, -97], "900 K": [-517, -500, -307, -134]}, "c": {"300 K": [-539, -342, -157, -37], "600 K": [-620, -425, -231, -68], "900 K": [-95, -456, -273, -91]}}, "conductivity_over_relaxation_time_1e18_per_ohm_m_s": {"300 K": [0.041, 0.41, 4.1, 41], "600 K": [0.041, 0.41, 4.1, 41], "900 K": [0.064, 0.41, 4.1, 40]}, "conductivity_over_relaxation_time_by_axis_1e18_per_ohm_m_s": {"a": {"300 K": [0.04, 0.4, 4.1, 45], "600 K": [0.042, 0.42, 4.2, 45], "900 K": [0.058, 0.43, 4.3, 45]}, "c": {"300 K": [0.044, 0.44, 4.2, 35], "600 K": [0.041, 0.4, 4.0, 33], "900 K": [0.076, 0.37, 3.6, 30]}}, "undoped_seebeck_coefficient_microvolt_per_K": {"600 K": 245, "900 K": 146}, "undoped_seebeck_coefficient_with_scattering_by_density_of_states_microvolt_per_K": {"600 K": 657, "900 K": 450}, "undoped_seebeck_coefficient_by_axis_microvolt_per_K": {"a": {"600 K": -102, "900 K": -118}, "c": {"600 K": 493, "900 K": 350}}, "undoped_conductivity_over_relaxation_time_1e18_per_ohm_m_s": {"600 K": 0.0023, "900 K": 0.059}, "undoped_conductivity_over_relaxation_time_by_axis_1e18_per_ohm_m_s": {"a": {"600 K": 0.0014, "900 K": 0.038}, "c": {"600 K": 0.004, "900 K": 0.099}}, "undoped_carriers_of_each_sign_per_cm3": {"600 K": 1.8e+16, "900 K": 4.6e+17}, "fermi_level_above_the_conduction_band_bottom_eV": {"300 K": [-0.1, -0.04, 0.04, 0.24], "600 K": [-0.25, -0.13, 0.0, 0.23], "900 K": [-0.41, -0.25, -0.06, 0.21]}, "conductivity_mass_in_electron_masses": {"300 K": [0.68, 0.68, 0.68, 0.68], "600 K": [0.68, 0.68, 0.68, 0.69], "900 K": [0.69, 0.69, 0.69, 0.71]}, "seebeck_mass_in_electron_masses": {"300 K": [1.5, 1.5, 1.5, 1.6], "600 K": [1.5, 1.5, 1.5, 1.6], "900 K": [1.5, 1.5, 1.5, 1.6]}, "highest_power_factor_over_relaxation_time_1e10_W_per_m_K2_s": {"300 K": 11, "600 K": 34, "900 K": 61}, "doping_at_that_power_factor_per_cm3": {"300 K": 2e+20, "600 K": 5e+20, "900 K": 9e+20}, "seebeck_coefficient_at_that_power_factor_microvolt_per_K": {"300 K": -130, "600 K": -123, "900 K": -134}, "gap_of_these_bands_eV": 0.82}, "structure": {"cell": {"a": 3.753, "c": 22.289}, "sites": [["Sc", "3a", 0, 0, 0], ["In", "3b", 0, 0, 0.5], ["S", "6c", 0, 0, 0.2691]], "relaxed_in": "r²SCAN", "starting_structure": "a calculated one from the Alexandria database"}, "ground_state": {"method": "r²SCAN", "program": "dft", "energy_above_hull_meV_per_atom": 49, "magnetic_order": "none"}, "notes_on_the_results": {"notes": ["The bands are r²SCAN's, corrected by a fit to HSE06's own levels at 62 k-points. Near the edges the fit misses a point that is left out of it by about 2 meV, on average.", "The bands have a gap of 0.82 eV, against a gap of 0.61 eV in r²SCAN with spin–orbit coupling.", "Within 0.3 eV of their bottom, the conduction bands have minima at the zone-boundary point k = (0, 0.5, 1) (3 valleys). Here k is in the reciprocal axes of the conventional cell. Valleys with a barrier of under 15 meV between them count as one.", "The undoped crystal's own electrons and holes change the coefficient by 10 μV/K or more up to 10¹⁸ per cm³ at 900 K, and the second set's often at heavier doping and lower temperature too. Those values hang on the gap, and on giving electrons and holes the same relaxation time.", "The undoped values hang on the gap, and the coefficient above all on the assumption that electrons and holes have the same relaxation time. At 600 K they hold only for a perfect crystal, since a real one's defects can outnumber so few carriers. At 300 K the gap is too wide for the sums to give them.", "The remaining notes are on the crystal's structure and ground state.", "Another structure of this formula, one built by analogy with a form of TlScS₂, in space group P6_3/mmc, lies 7 meV per atom below the crystal.", "At its size, the gap in r²SCAN is typically 20 to 40% too narrow, by our tests, and can be under half the real one."]}, "run_times": {"this_property": ["r²SCAN+SOC single point with band energies, 6 runs (4 atoms, 242 k-points): from 7 s (bands at 34 k-points) to 14 s (bands at 50 k-points) on 4 vCPUs (AMD EPYC), summing to 62 s.", "r²SCAN+SOC single point with band energies, 2 runs (4 atoms, 242 k-points): 10 s (bands at 127 k-points) and 11 s (bands at 111 k-points) on 16 vCPUs (AMD EPYC).", "Gaussian-process model of a hybrid's correction to the bands, 3 runs: 1 s each on 4 vCPUs (Intel Xeon), summing to 3 s.", "HSE06+SOC single point with band energies, 2 runs (4 atoms, 100 k-points, light settings): 44 s (bands at 28 k-points) and 53 s (bands at 20 k-points) on 16 vCPUs (AMD EPYC).", "BoltzTraP2, band interpolation and Boltzmann transport (4 atoms, 3 bands, 295 irreducible k-points): 14 s on 4 vCPUs (Intel Xeon).", "BoltzTraP2, band interpolation and search for valleys (4 atoms, 3 bands, 295 irreducible k-points): 13 s on 4 vCPUs (Intel Xeon).", "Together these used 38 vCPU-minutes."]}}